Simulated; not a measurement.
{"formula": "Be2Sn2As3P", "space_group": "C2", "property": "infrared spectrum", "method": {"name": "r²SCAN, from the harmonic vibrations at Γ and the Born charges", "program": "dft", "known_error": "In our tests of r²SCAN on 200 measured infrared and Raman lines of 41 crystals, half of the frequencies were within 1.6% and nine in ten within 7%, soft ones worst, but no intensity was compared with a measurement."}, "notes": ["By symmetry, the optical modes are 10A + 11B, seen in both Raman and infrared spectra.", "Only a few kinds of bond are examined in naming a mode's motion, so it may also stretch others.", "The lines are at their harmonic, transverse frequencies. Stability away from Γ wasn't calculated. Intensities are areas, averaged over directions and for a mole of the formula as it's written. A relative one has the largest as 100. Brackets give the direction of the field that is absorbed. Only the main shares of the kinetic energy are given.", "The values leave out spin–orbit coupling."], "caution": "Some of these results are doubtful; see the notes after them.", "values": {"infrared_active_lines": 21, "strongest_line_cm-1": 542, "its_intensity_km_per_mol": 524, "total_intensity_km_per_mol": 2027, "highest_polar_longitudinal_frequency_cm-1": 556, "lines": [{"frequency_cm-1": 88, "symmetry": "A (∥ b)", "relative_intensity": 0, "raman_active": true, "kinetic_energy": "Sn 61%, As 35%"}, {"frequency_cm-1": 89, "symmetry": "B (⊥ b)", "relative_intensity": 0, "raman_active": true, "kinetic_energy": "Sn 63%, As 31%"}, {"frequency_cm-1": 119, "symmetry": "A (∥ b)", "relative_intensity": 0, "raman_active": true, "kinetic_energy": "Sn 69%, As 26%"}, {"frequency_cm-1": 128, "symmetry": "B (⊥ b)", "relative_intensity": 12, "raman_active": true, "kinetic_energy": "As 60%, Sn 31%"}, {"frequency_cm-1": 142, "symmetry": "A (∥ b)", "relative_intensity": 6, "raman_active": true, "kinetic_energy": "As 80%"}, {"frequency_cm-1": 158, "symmetry": "B (⊥ b)", "relative_intensity": 10, "raman_active": true, "kinetic_energy": "As 66%"}, {"frequency_cm-1": 200, "symmetry": "A (∥ b)", "relative_intensity": 0, "raman_active": true, "kinetic_energy": "As 83%"}, {"frequency_cm-1": 206, "symmetry": "B (⊥ b)", "relative_intensity": 2, "raman_active": true, "kinetic_energy": "As 83%"}, {"frequency_cm-1": 228, "symmetry": "B (⊥ b)", "relative_intensity": 6, "raman_active": true, "kinetic_energy": "As 53%, Sn 45%"}, {"frequency_cm-1": 229, "symmetry": "A (∥ b)", "relative_intensity": 2, "raman_active": true, "kinetic_energy": "As 60%, Sn 39%"}, {"frequency_cm-1": 229, "symmetry": "B (⊥ b)", "relative_intensity": 18, "raman_active": true, "kinetic_energy": "As 63%, Sn 33%"}, {"frequency_cm-1": 233, "symmetry": "A (∥ b)", "relative_intensity": 14, "raman_active": true, "kinetic_energy": "As 60%, Sn 40%"}, {"frequency_cm-1": 254, "symmetry": "B (⊥ b)", "relative_intensity": 0, "raman_active": true, "kinetic_energy": "P 50%, As 40%"}, {"frequency_cm-1": 304, "symmetry": "A (∥ b)", "relative_intensity": 7, "raman_active": true, "kinetic_energy": "P 75%, Sn 16%"}, {"frequency_cm-1": 326, "symmetry": "B (⊥ b)", "relative_intensity": 18, "raman_active": true, "kinetic_energy": "P 86%"}, {"frequency_cm-1": 450, "symmetry": "B (⊥ b)", "relative_intensity": 19, "raman_active": true, "kinetic_energy": "Be 96%", "motion": "stretches Be–As"}, {"frequency_cm-1": 453, "symmetry": "A (∥ b)", "relative_intensity": 5, "raman_active": true, "kinetic_energy": "Be 94%", "motion": "stretches Be–As"}, {"frequency_cm-1": 491, "symmetry": "A (∥ b)", "relative_intensity": 71, "raman_active": true, "kinetic_energy": "Be 91%", "motion": "stretches Be–As"}, {"frequency_cm-1": 492, "symmetry": "B (⊥ b)", "relative_intensity": 82, "raman_active": true, "kinetic_energy": "Be 89%", "motion": "stretches Be–As"}, {"frequency_cm-1": 533, "symmetry": "A (∥ b)", "relative_intensity": 14, "raman_active": true, "kinetic_energy": "Be 94%", "motion": "stretches Be–As and Be–P"}, {"frequency_cm-1": 542, "symmetry": "B (⊥ b)", "relative_intensity": 100, "raman_active": true, "kinetic_energy": "Be 81%, P 16%", "motion": "stretches Be–P and Be–As"}]}, "structure": {"cell": {"a": 12.473, "b": 5.562, "c": 5.561, "beta": 116.28}, "sites": [["Be", "4c", 0.1214, 0, 0.3804], ["Sn", "4c", 0.1241, 0.4876, 0.87], ["As", "2a", 0, 0.7955, 0], ["As", "4c", 0.2499, 0.7439, 0.6952], ["P", "2b", 0, 0.1954, 0.5]], "relaxed_in": "r²SCAN", "starting_structure": "a calculated one from the Open Quantum Materials Database"}, "ground_state": {"method": "r²SCAN", "program": "dft", "energy_above_hull_meV_per_atom": 3, "magnetic_order": "none"}, "notes_on_the_results": {"notes": ["The second strongest line, at 492 cm⁻¹, is 82% as strong as the strongest, so a small error could make them change places.", "The Born charges, as means over directions and each element's atoms, are 1.19 for Be, 2.34 for Sn, −1.68 for As and −2.03 for P. A line's dipole needn't follow from the mean Born charges, since their principal values run from −2.19 to −1.33 for As.", "The remaining notes are on the crystal's structure and ground state.", "At its size, the gap in r²SCAN is typically 20 to 40% too narrow, by our tests, and can be under half the real one."]}, "run_times": {"this_property": ["r²SCAN DFPT Γ-point phonons, permittivity and Born charges with their ground state (8 atoms, 128 k-points, 432-point k-mesh for the density and further k-points of its own for the field's response): 55 s on 16 vCPUs (AMD EPYC)."]}}